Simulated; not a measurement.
{"formula": "NiN2S2", "space_group": "C2/m", "property": "orbital make-up of the electronic states", "method": {"name": "r²SCAN+rVV10, with Löwdin's projections of the states", "program": "our DFT code", "known_error": "In our tests on 61 crystals, our DFT code and VASP agreed within 0.05 eV on a centre and 1 point on a share nine times in ten, but another choice of orbitals often changes a share by 10 to 60% of itself, and typically moves a centre by 0.1 eV, or by 0.3 for an early metal's d and 0.7 for a metal's p."}, "notes": ["Our DFT code projects the states on free atoms' orbitals, made orthogonal by Löwdin's method, and our own script averages over energy, so counts and shares are approximate.", "A shell's centre is the mean energy of the middle 80% of its filled states, over all its element's atoms, and its marks are the means around their 10% and 90% points. Its count includes its share of the bonds, so a formally empty shell has one too.", "What a shell has below the lowest energy that is counted, as in the 2s bands of N, O and F, is left out, so its count can be short.", "Energies are from the valence-band top, and states are counted down to −12 eV. A shell may have gaps between its marks, so its centre is a mean and needn't be a level. Weight in a distant band can pull a mark far out, and the centre too.", "The shares of the highest filled and the lowest empty state are means over any states that are degenerate with them. Those within 0.3 eV can differ, since a flatter band nearby can outweigh that state.", "The rest of the states lies in shells that aren't named, such as most elements' outer s, or in no orbital, as between the atoms. Most metals' empty p shells aren't projected on, so their neighbours' counts and shares take in part of that weight."], "caution": "The crystal's structure or ground state is in some doubt; see the notes after the results.", "values": {"filled_shells": {"Ni 3d": {"electrons_per_atom": 8.4, "centre_eV": -3.03, "lower_mark_eV": -4.9, "upper_mark_eV": -1.6}, "N 2p": {"electrons_per_atom": 3.0, "centre_eV": -6.46, "lower_mark_eV": -8.4, "upper_mark_eV": -5.1}, "S 3p": {"electrons_per_atom": 4.3, "centre_eV": -3.28, "lower_mark_eV": -5.7, "upper_mark_eV": -0.7}}, "shares_within_0.3_eV_of_the_valence_band_top_percent": {"S 3p": 93, "Ni 3d": 4, "the rest": 3}, "shares_within_0.3_eV_of_the_conduction_band_bottom_percent": {"S 3p": 58, "Ni 3d": 37, "N 2p": 1, "the rest": 5}, "shares_of_the_highest_filled_state_percent": {"S 3p": 98, "the rest": 2}, "shares_of_the_lowest_empty_state_percent": {"S 3p": 57, "Ni 3d": 39, "the rest": 4}}, "structure": {"cell": {"a": 5.747, "b": 3.312, "c": 9.557, "beta": 82.75}, "sites": [["Ni", "2a", 0, 0, 0], ["N", "4i", 0.5494, 0, 0.4472], ["S", "4i", 0.3071, 0, 0.1243]], "relaxed_in": "r²SCAN+rVV10", "starting_structure": "a calculated one from the Alexandria database"}, "ground_state": {"method": "r²SCAN+rVV10", "program": "our DFT code", "energy_above_hull_meV_per_atom": 96, "magnetic_order": "none"}, "notes_on_the_results": {"notes": ["The remaining notes are on the crystal's structure and ground state.", "The crystal's relaxation moved far from the starting structure.", "At its size, the gap in r²SCAN+rVV10 is typically 20 to 40% too narrow, by our tests, and can be under half the real one."]}, "run_times": {"this_property": ["Our DFT code, r²SCAN+rVV10 single point with density of states (5 atoms, 300 k-points, 2,166-point k-mesh for the density of states): 10 s on 16 vCPUs (AMD EPYC)."]}}